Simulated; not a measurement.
{"formula": "TlIn3F10", "space_group": "Pmma", "property": "Bader charges", "method": {"name": "r²SCAN, with Bader's analysis of the density", "program": "our DFT code", "known_error": "In our tests on over 100 crystals, our DFT code's and VASP's mean charges of an element differed by 0.01 e in the median, and by about 0.3 e at most, in perchlorates, where our DFT code's match a calculation with all the electrons."}, "notes": ["A Bader charge is not an oxidation state: in a salt it's usually smaller, and in an alloy it also counts how the atoms share the space.", "Our own script averages the atoms' charges, and gives any maximum of the density on a bond between two like atoms of a non-metal or metalloid to those atoms.", "The values leave out spin–orbit coupling.", "The remaining notes are on the crystal's structure and ground state.", "Without spin–orbit coupling, the gap in r²SCAN of a halide of Tl or Pb is typically about 10% too narrow."], "structure": {"cell": {"a": 7.984, "b": 7.806, "c": 6.648}, "sites": [["Tl", "2e", 0.25, 0, 0.0098], ["In", "2b", 0, 0.5, 0], ["In", "4h", 0, 0.2302, 0.5], ["F", "2d", 0, 0.5, 0.5], ["F", "2f", 0.25, 0.5, 0.9034], ["F", "4i", 0.0425, 0, 0.3242], ["F", "4k", 0.25, 0.2181, 0.5869], ["F", "8l", 0.0608, 0.3017, 0.1948]], "relaxed_in": "r²SCAN", "starting_structure": "a calculated one from the Materials Cloud three-dimensional crystals database, as copied in the data set Massive Atomic Diversity"}, "values": {"mean_charges_e": {"Tl": 0.92, "In": 2.24, "F": -0.76}, "mean_basin_volumes_Å3": {"Tl": 29.8, "In": 10.8, "F": 14.4}}, "ground_state": {"method": "r²SCAN", "program": "our DFT code", "energy_above_hull_meV_per_atom": 0, "magnetic_order": "none"}, "run_times": {"this_property": ["Our DFT code, r²SCAN single point with Bader charges (28 atoms, 96 k-points): 13 s on 16 vCPUs (AMD EPYC)."]}}